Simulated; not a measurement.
{"formula": "SnAsI5", "space_group": "P-1", "property": "relaxed structure and formation energy", "method": {"name": "r²SCAN+rVV10", "program": "our DFT code", "known_error": "On crystals of molecules or chains in our tests, it missed measured formation enthalpies by 0.07 eV per atom and volumes by 3% on average. Its competing phases and elements may have used any of our builds. Put on one zero, their energies agreed within 0.13 meV per atom in nine of ten, but about one magnetic run in fifty ended in another state."}, "notes": ["The values with spin–orbit coupling rest on a further run, with no atom moved. All the others leave it out. In our tests on six compounds, our DFT code and VASP differed by 0.01 eV per atom on average in the coupling's effect on the formation energy.", "The hull is built from a list of measured and predicted phases of these elements, in the same method. Most of those were relaxed by a learned potential and then loosely by DFT, which in a few left the potential's cell as it was.", "A label such as I1 counts that element's sites, in the structure's order.", "Our list of phases has no other structure of this formula, so none was compared.", "The gap of a halide in r²SCAN+rVV10 is typically 25 to 35% too narrow, by our tests."], "caution": "Some of these results are doubtful; see the notes after them.", "values": {"formation_energy_eV_per_atom": -0.327, "energy_above_hull_meV_per_atom": 10, "cohesive_energy_eV_per_atom": 2.3, "band_gap_eV": 1.13, "gap_is_direct": false, "least_direct_gap_eV": 1.29, "density_g_per_cm3": 5.05, "volume_Å3_per_atom": 38.92, "magnetic_order": "none", "formation_energy_with_spin_orbit_eV_per_atom": -0.316, "band_gap_with_spin_orbit_eV": 1.06, "least_direct_gap_with_spin_orbit_eV": 1.18, "dimensions_of_bonding": 1, "is_polar": false, "nearest_neighbours_Å": {"As–I": 2.59, "Sn–I": 2.95}, "neighbours": {"Sn": "5 I at 2.95 to 3.32 Å [1 more I at 3.85 Å]", "As": "3 I (1 at 2.59, 1 at 2.64 and 1 at 2.68 Å) [AsI₃ trigonal pyramid]", "I1, I2 and I5": "1 As at 2.59 to 2.68 Å", "I3": "2 Sn at 3.05 and 3.07 Å (91° apart)", "I4": "3 Sn (1 at 2.95, 1 at 3.27 and 1 at 3.32 Å)"}, "lowest_mixture_of_other_formulas": [{"formula": "AsI3", "space_group": "R-3", "share_of_atoms": 0.571, "formation_energy_eV_per_atom": -0.198, "structure_is_from": "the Materials Project"}, {"formula": "SnI2", "space_group": "P3m1", "share_of_atoms": 0.429, "formation_energy_eV_per_atom": -0.523, "structure_is_by_analogy": true}], "energy_above_that_mixture_meV_per_atom": 10}, "structure": {"cell": {"a": 4.351, "b": 7.365, "c": 17.929, "alpha": 87.19, "beta": 90.5, "gamma": 71.78}, "sites": [["Sn", "2i", 0.2889, 0.4206, 0.1144], ["As", "2i", 0.1525, 0.4921, 0.618], ["I", "2i", 0.3194, 0.3004, 0.7448], ["I", "2i", 0.1044, 0.7482, 0.4475], ["I", "2i", 0.0502, 0.8756, 0.8465], ["I", "2i", 0.3665, 0.2751, 0.9629], ["I", "2i", 0.3801, 0.243, 0.3448]], "relaxed_in": "r²SCAN+rVV10", "before_relaxation": {"source": "a calculated one from the Alexandria database", "space_group": "P-1", "cell": {"a": 4.51, "b": 8.529, "c": 17.908, "alpha": 88.85, "beta": 85.1, "gamma": 87.19}, "sites": [["Sn", "2i", 0.2225, 0.4178, 0.1058], ["As", "2i", 0.1032, 0.3829, 0.614], ["I", "2i", 0.1368, 0.1413, 0.7032], ["I", "2i", 0.2225, 0.7261, 0.4891], ["I", "2i", 0.269, 0.8195, 0.854], ["I", "2i", 0.2852, 0.3113, 0.9469], ["I", "2i", 0.3141, 0.4381, 0.3082]]}}, "notes_on_the_results": {"notes": ["DFT reaches this structure both by itself and after a learned potential has taken the relaxation's first steps. No distortion of lower symmetry was looked for, except any that an order of spins or orbitals brings, so the crystal may be unstable against one.", "The crystal's relaxation moved far from the starting structure.", "Through its 5 I, Sn shares edges with 4 Sn. Through its 3 I, As shares no corner.", "The strongest bonds, judged by their lengths, form chains and separate AsI₃ groups, and the shortest contact between those is As–I at 3.31 Å. That joins two of one kind of part, and not parts of different kinds.", "The formation energy is relative to grey Sn, grey As and solid I₂.", "No moments survive from a start with parallel spins.", "The band gap is indirect, from a point near k = (0.16, 0.07, 0.11) to the zone-boundary point k = (0, 0.5, 0). The least direct gap lies at the zone-boundary point k = (0, 0.5, 0). Here k is in the reciprocal axes of the conventional cell."]}, "run_times": {"relaxation_and_ground_state": ["The learned potential PET-MAD, first guess at the structure, which DFT may not use (14 atoms): 17 s on 4 vCPUs (AMD EPYC).", "Our DFT code, r²SCAN+rVV10 single point, 2 runs (14 atoms, 18 k-points, spin-polarised): 6 to 15 s each on 16 vCPUs.", "Our DFT code, r²SCAN+rVV10 single point (14 atoms, 15 k-points): 14 s on 4 vCPUs (Intel Xeon).", "Our DFT code, r²SCAN+rVV10 relaxation, 5 runs (14 atoms): from 11 s (12 k-points, 12 steps) to 30 s (80 k-points, 2 steps) on 16 vCPUs, summing to 94 s.", "Our DFT code, r²SCAN+rVV10 single point with band energies, 3 runs (14 atoms, 18 k-points): from 15 s (bands at 80 k-points) to 72 s (bands at 39 k-points) on 16 vCPUs (Intel Xeon), summing to 2.1 min.", "Our DFT code, r²SCAN+rVV10+SOC single point with band energies (14 atoms, 15 k-points, bands at 14 k-points): 12 s on 16 vCPUs (AMD EPYC).", "Together these used 69 vCPU-minutes."]}}